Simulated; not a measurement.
{"material": "amorphous Zr₀.₇Nb₀.₃O₁.₃₁N₀.₅₆ on 4H-SiC", "family": "amorphous insulators on GaN and silicon carbide", "design": {"channel": "4H-SiC", "host": "Zr", "guest": "Nb", "share": 0.3, "nitrogen": 0.3}, "what": "one periodic stack of amorphous Zr₀.₇Nb₀.₃O₁.₃₁N₀.₅₆ and 4H-SiC(0001), with two interfaces", "formula": "Nb10Zr24C120H24N22O52Si120", "method": "Quenched from the melt with the learned potential PET-MAD, and partly relaxed in r²SCAN with the channel's inner planes held. The barriers use this stack's line-up, HSE06 edges for the channel, and dielectric-dependent PBE0 edges for the vibrating glass. The channel is two mirrored halves, whose backs are capped with hydrogen and face each other across a gap.", "check_against_measurements": {"summary": "Barriers for holes were compared with 18 photoemission values from three groups, mostly of simple oxides on GaN. A change of insulator within one group's values was 0.63 eV off, against 1.03 eV for predicting no change, but among the metal oxides alone it was hardly better than predicting no change. Barriers for electrons failed the same check (1.6 eV off, no better than no change), and oxynitrides, the interface's own dipole and the other properties are unchecked.", "properties": {"barrier for holes": {"bar": "missed, with an error in a change of 0.63 eV, where 0.5 was allowed and predicting no change gives 1.03", "least_change_taken_as_resolved": "0.65 eV"}}, "failed": {"barrier for electrons": "an error in a change of 1.63 eV, against a bar of 0.50 and 1.60 for predicting no change"}}, "known_limit": "Against 12 measured cases on GaN and SiC, ten of this method's conduction edges were within about 0.8 eV, as often high as low. MgO's was about 3 eV too low, and that of an oxide of Al and Ti 1.5 eV too high. So a change in the barrier for electrons between insulators was no better than predicting none.", "caveats": ["By our own rule, a cell is partly crystallised if its cations' strongest Bragg peak is over half a perfect crystal's. Glassy ones have 0.15 to 0.4 of it, and some lie between.", "The hybrid's gaps of these glasses can miss those of real films by about 2 eV either way. Silica's is 9.9 eV against a measured 8.9 (Afanas'ev and Stesmans, 2000), and MgO's barriers on GaN are 2.3 eV for holes and 0.1 for electrons, against a measured 1.2 and 2.8 (Supardan and colleagues, 2019)."], "quench_ps": 13.8, "partly_crystallised": false, "strongest_bragg_peak_of_the_cations": 0.342, "barriers_ev": {"electrons": -0.867, "holes": 1.151}, "r2scan_gap_at_one_k_point_ev": 1.63, "largest_force_left_ev_angstrom": 0.124, "structure_from_learned_potential": {"lattice_angstrom": [[9.228, 5.328, 0.0], [-9.228, 5.328, 0.0], [0.0, 0.0, 43.739]], "sites_fractional": [["Si", 0.9986, 0.5006, 0.6261], ["Si", 0.1633, 0.8349, 0.6263], ["Si", 0.9976, 0.0034, 0.6274], ["Si", 0.1671, 0.3357, 0.6264], ["Si", 0.3274, 0.6674, 0.6267], ["Si", 0.3321, 0.1665, 0.6289], ["Si", 0.5026, 0.5034, 0.6274], ["Si", 0.6698, 0.8391, 0.6265], ["Si", 0.5019, 0.0038, 0.6268], ["Si", 0.6673, 0.3343, 0.6296], ["Si", 0.8332, 0.6676, 0.6268], ["Si", 0.833, 0.1672, 0.6259], ["C", 0.1637, 0.6683, 0.6113], ["C", 0.3328, 0.0015, 0.613], ["C", 0.1664, 0.167, 0.6131], ["C", 0.3352, 0.5029, 0.6128], ["C", 0.4999, 0.8341, 0.6128], ["C", 0.5003, 0.3344, 0.6138], ["C", 0.6673, 0.67, 0.6131], ["C", 0.8334, 0.0023, 0.6116], ["C", 0.6679, 0.1703, 0.6125], ["C", 0.831, 0.5003, 0.6126], ["C", 0.9972, 0.8362, 0.6128], ["C", 0.9999, 0.3338, 0.6121], ["Si", 0.1662, 0.667, 0.5688], ["Si", 0.3333, 0.0005, 0.5695], ["Si", 0.1667, 0.1664, 0.5696], ["Si", 0.3339, 0.5005, 0.5693], ["Si", 0.4999, 0.8334, 0.5694], ["Si", 0.5001, 0.3332, 0.5699], ["Si", 0.6665, 0.667, 0.5693], ["Si", 0.8333, 0.0004, 0.5687], ["Si", 0.6669, 0.1679, 0.5693], ["Si", 0.8324, 0.4997, 0.5694], ["Si", 0.9994, 0.8338, 0.5693], ["Si", 0.9999, 0.3333, 0.569], ["C", 0.1667, 0.5, 0.5547], ["C", 0.3333, 0.8333, 0.5547], ["C", 0.1667, 1.0, 0.5547], ["C", 0.3333, 0.3333, 0.5547], ["C", 0.5, 0.6667, 0.5547], ["C", 0.5, 0.1667, 0.5547], ["C", 0.6667, 0.5, 0.5547], ["C", 0.8333, 0.8333, 0.5547], ["C", 0.6667, 1.0, 0.5547], ["C", 0.8333, 0.3333, 0.5547], ["C", 0.0, 0.6667, 0.5547], ["C", 0.0, 0.1667, 0.5547], ["Si", 0.1667, 0.5, 0.5114], ["Si", 0.3333, 0.8333, 0.5114], ["Si", 0.1667, 1.0, 0.5114], ["Si", 0.3333, 0.3333, 0.5114], ["Si", 0.5, 0.6667, 0.5114], ["Si", 0.5, 0.1667, 0.5114], ["Si", 0.6667, 0.5, 0.5114], ["Si", 0.8333, 0.8333, 0.5114], ["Si", 0.6667, 1.0, 0.5114], ["Si", 0.8333, 0.3333, 0.5114], ["Si", 0.0, 0.6667, 0.5114], ["Si", 0.0, 0.1667, 0.5114], ["C", 0.1667, 0.6667, 0.497], ["C", 0.3333, 0.0, 0.497], ["C", 0.1667, 0.1667, 0.497], ["C", 0.3333, 0.5, 0.497], ["C", 0.5, 0.8333, 0.497], ["C", 0.5, 0.3333, 0.497], ["C", 0.6667, 0.6667, 0.497], ["C", 0.8333, 0.0, 0.497], ["C", 0.6667, 0.1667, 0.497], ["C", 0.8333, 0.5, 0.497], ["C", 0.0, 0.8333, 0.497], ["C", 0.0, 0.3333, 0.497], ["Si", 0.1667, 0.6667, 0.4538], ["Si", 0.3333, 0.0, 0.4538], ["Si", 0.1667, 0.1667, 0.4538], ["Si", 0.3333, 0.5, 0.4538], ["Si", 0.5, 0.8333, 0.4538], ["Si", 0.5, 0.3333, 0.4538], ["Si", 0.6667, 0.6667, 0.4538], ["Si", 0.8333, 0.0, 0.4538], ["Si", 0.6667, 0.1667, 0.4538], ["Si", 0.8333, 0.5, 0.4538], ["Si", 0.0, 0.8333, 0.4538], ["Si", 0.0, 0.3333, 0.4538], ["C", 1.0, 0.5, 0.4396], ["C", 0.1667, 0.8333, 0.4396], ["C", 0.0, 0.0, 0.4396], ["C", 0.1667, 0.3333, 0.4396], ["C", 0.3333, 0.6667, 0.4396], ["C", 0.3333, 0.1667, 0.4396], ["C", 0.5, 0.5, 0.4396], ["C", 0.6667, 0.8333, 0.4396], ["C", 0.5, 1.0, 0.4396], ["C", 0.6667, 0.3333, 0.4396], ["C", 0.8333, 0.6667, 0.4396], ["C", 0.8333, 0.1667, 0.4396], ["Si", 1.0, 0.5, 0.3963], ["Si", 0.1667, 0.8333, 0.3963], ["Si", 0.0, 0.0, 0.3963], ["Si", 0.1667, 0.3333, 0.3963], ["Si", 0.3333, 0.6667, 0.3963], ["Si", 0.3333, 0.1667, 0.3963], ["Si", 0.5, 0.5, 0.3963], ["Si", 0.6667, 0.8333, 0.3963], ["Si", 0.5, 1.0, 0.3963], ["Si", 0.6667, 0.3333, 0.3963], ["Si", 0.8333, 0.6667, 0.3963], ["Si", 0.8333, 0.1667, 0.3963], ["C", 0.1667, 0.6667, 0.3819], ["C", 0.3333, 0.0, 0.3819], ["C", 0.1667, 0.1667, 0.3819], ["C", 0.3333, 0.5, 0.3819], ["C", 0.5, 0.8333, 0.3819], ["C", 0.5, 0.3333, 0.3819], ["C", 0.6667, 0.6667, 0.3819], ["C", 0.8333, 0.0, 0.3819], ["C", 0.6667, 0.1667, 0.3819], ["C", 0.8333, 0.5, 0.3819], ["C", 0.0, 0.8333, 0.3819], ["C", 0.0, 0.3333, 0.3819], ["H", 0.1667, 0.6667, 0.3574], ["H", 0.3333, 0.0, 0.3574], ["H", 0.1667, 0.1667, 0.3574], ["H", 0.3333, 0.5, 0.3574], ["H", 0.5, 0.8333, 0.3574], ["H", 0.5, 0.3333, 0.3574], ["H", 0.6667, 0.6667, 0.3574], ["H", 0.8333, 0.0, 0.3574], ["H", 0.6667, 0.1667, 0.3574], ["H", 0.8333, 0.5, 0.3574], ["H", 0.0, 0.8333, 0.3574], ["H", 0.0, 0.3333, 0.3574], ["Si", 0.0001, 0.5034, 0.9991], ["Si", 0.1665, 0.8344, 0.0004], ["Si", 0.0031, 0.0012, 0.9992], ["Si", 0.1653, 0.3336, 0.0002], ["Si", 0.3332, 0.6702, 0.9986], ["Si", 0.3313, 0.1669, 0.001], ["Si", 0.4997, 0.5057, 0.9995], ["Si", 0.6663, 0.8373, 0.9973], ["Si", 0.5012, 0.0054, 0.0007], ["Si", 0.6666, 0.339, 0.9999], ["Si", 0.8334, 0.6696, 0.0008], ["Si", 0.8347, 0.1705, 0.0025], ["C", 0.1671, 0.6681, 0.0138], ["C", 0.3333, 0.0005, 0.0148], ["C", 0.1656, 0.1684, 0.0149], ["C", 0.3326, 0.5032, 0.0135], ["C", 0.5003, 0.8359, 0.0133], ["C", 0.4996, 0.3378, 0.0141], ["C", 0.6661, 0.6715, 0.0134], ["C", 0.8336, 0.0004, 0.0134], ["C", 0.667, 0.1717, 0.0148], ["C", 0.8339, 0.5023, 0.0145], ["C", 0.0007, 0.8347, 0.0147], ["C", 0.001, 0.3376, 0.0149], ["Si", 0.1668, 0.6667, 0.0573], ["Si", 0.3332, 0.9997, 0.0578], ["Si", 0.1662, 0.1669, 0.0576], ["Si", 0.3333, 0.5006, 0.0572], ["Si", 0.5001, 0.8335, 0.057], ["Si", 0.5001, 0.3345, 0.0574], ["Si", 0.6664, 0.6679, 0.0571], ["Si", 0.8332, 0.9993, 0.0571], ["Si", 0.6665, 0.1678, 0.0578], ["Si", 0.8336, 0.5002, 0.0575], ["Si", 0.0003, 0.8337, 0.0576], ["Si", 0.0004, 0.3344, 0.0578], ["C", 0.1667, 0.5, 0.0718], ["C", 0.3333, 0.8333, 0.0718], ["C", 0.1667, 1.0, 0.0718], ["C", 0.3333, 0.3333, 0.0718], ["C", 0.5, 0.6667, 0.0718], ["C", 0.5, 0.1667, 0.0718], ["C", 0.6667, 0.5, 0.0718], ["C", 0.8333, 0.8333, 0.0718], ["C", 0.6667, 1.0, 0.0718], ["C", 0.8333, 0.3333, 0.0718], ["C", 0.0, 0.6667, 0.0718], ["C", 0.0, 0.1667, 0.0718], ["Si", 0.1667, 0.5, 0.1151], ["Si", 0.3333, 0.8333, 0.1151], ["Si", 0.1667, 1.0, 0.1151], ["Si", 0.3333, 0.3333, 0.1151], ["Si", 0.5, 0.6667, 0.1151], ["Si", 0.5, 0.1667, 0.1151], ["Si", 0.6667, 0.5, 0.1151], ["Si", 0.8333, 0.8333, 0.1151], ["Si", 0.6667, 1.0, 0.1151], ["Si", 0.8333, 0.3333, 0.1151], ["Si", 0.0, 0.6667, 0.1151], ["Si", 0.0, 0.1667, 0.1151], ["C", 0.1667, 0.6667, 0.1295], ["C", 0.3333, 0.0, 0.1295], ["C", 0.1667, 0.1667, 0.1295], ["C", 0.3333, 0.5, 0.1295], ["C", 0.5, 0.8333, 0.1295], ["C", 0.5, 0.3333, 0.1295], ["C", 0.6667, 0.6667, 0.1295], ["C", 0.8333, 0.0, 0.1295], ["C", 0.6667, 0.1667, 0.1295], ["C", 0.8333, 0.5, 0.1295], ["C", 0.0, 0.8333, 0.1295], ["C", 0.0, 0.3333, 0.1295], ["Si", 0.1667, 0.6667, 0.1727], ["Si", 0.3333, 0.0, 0.1727], ["Si", 0.1667, 0.1667, 0.1727], ["Si", 0.3333, 0.5, 0.1727], ["Si", 0.5, 0.8333, 0.1727], ["Si", 0.5, 0.3333, 0.1727], ["Si", 0.6667, 0.6667, 0.1727], ["Si", 0.8333, 0.0, 0.1727], ["Si", 0.6667, 0.1667, 0.1727], ["Si", 0.8333, 0.5, 0.1727], ["Si", 0.0, 0.8333, 0.1727], ["Si", 0.0, 0.3333, 0.1727], ["C", 1.0, 0.5, 0.187], ["C", 0.1667, 0.8333, 0.187], ["C", 0.0, 0.0, 0.187], ["C", 0.1667, 0.3333, 0.187], ["C", 0.3333, 0.6667, 0.187], ["C", 0.3333, 0.1667, 0.187], ["C", 0.5, 0.5, 0.187], ["C", 0.6667, 0.8333, 0.187], ["C", 0.5, 1.0, 0.187], ["C", 0.6667, 0.3333, 0.187], ["C", 0.8333, 0.6667, 0.187], ["C", 0.8333, 0.1667, 0.187], ["Si", 1.0, 0.5, 0.2303], ["Si", 0.1667, 0.8333, 0.2303], ["Si", 0.0, 0.0, 0.2303], ["Si", 0.1667, 0.3333, 0.2303], ["Si", 0.3333, 0.6667, 0.2303], ["Si", 0.3333, 0.1667, 0.2303], ["Si", 0.5, 0.5, 0.2303], ["Si", 0.6667, 0.8333, 0.2303], ["Si", 0.5, 1.0, 0.2303], ["Si", 0.6667, 0.3333, 0.2303], ["Si", 0.8333, 0.6667, 0.2303], ["Si", 0.8333, 0.1667, 0.2303], ["C", 0.1667, 0.6667, 0.2447], ["C", 0.3333, 0.0, 0.2447], ["C", 0.1667, 0.1667, 0.2447], ["C", 0.3333, 0.5, 0.2447], ["C", 0.5, 0.8333, 0.2447], ["C", 0.5, 0.3333, 0.2447], ["C", 0.6667, 0.6667, 0.2447], ["C", 0.8333, 0.0, 0.2447], ["C", 0.6667, 0.1667, 0.2447], ["C", 0.8333, 0.5, 0.2447], ["C", 0.0, 0.8333, 0.2447], ["C", 0.0, 0.3333, 0.2447], ["H", 0.1667, 0.6667, 0.2691], ["H", 0.3333, 0.0, 0.2691], ["H", 0.1667, 0.1667, 0.2691], ["H", 0.3333, 0.5, 0.2691], ["H", 0.5, 0.8333, 0.2691], ["H", 0.5, 0.3333, 0.2691], ["H", 0.6667, 0.6667, 0.2691], ["H", 0.8333, 0.0, 0.2691], ["H", 0.6667, 0.1667, 0.2691], ["H", 0.8333, 0.5, 0.2691], ["H", 0.0, 0.8333, 0.2691], ["H", 0.0, 0.3333, 0.2691], ["O", 0.2584, 0.5394, 0.8357], ["O", 0.2272, 0.2102, 0.7944], ["Zr", 0.1479, 0.6769, 0.6892], ["O", 0.3218, 0.6563, 0.9029], ["Zr", 0.636, 0.3504, 0.7552], ["N", 0.4975, 0.0986, 0.8505], ["O", 0.6635, 0.3537, 0.9621], ["O", 0.665, 0.9111, 0.7222], ["N", 0.058, 0.7375, 0.7493], ["O", 0.8583, 0.3002, 0.8462], ["O", 0.0024, 0.5284, 0.9007], ["Zr", 0.1086, 0.1183, 0.7515], ["O", 0.3471, 0.7581, 0.7699], ["N", 0.4885, 0.8267, 0.8384], ["Zr", 0.4741, 0.3306, 0.9368], ["O", 0.5155, 0.3565, 0.7183], ["N", 0.9976, 0.4964, 0.665], ["Zr", 0.0009, 0.329, 0.9358], ["O", 0.8203, 0.6566, 0.6647], ["Zr", 0.2471, 0.692, 0.8131], ["O", 0.0194, 0.996, 0.9625], ["N", 0.2197, 0.3128, 0.7303], ["Nb", 0.7873, 0.1465, 0.7604], ["O", 0.2752, 0.0712, 0.7427], ["O", 0.9396, 0.9477, 0.727], ["O", 0.5259, 0.2667, 0.7953], ["Zr", 0.467, 0.1223, 0.6958], ["O", 0.0997, 0.3186, 0.8974], ["N", 0.895, 0.1808, 0.7206], ["Zr", 0.9174, 0.1867, 0.869], ["O", 0.1793, 0.3402, 0.6635], ["Nb", 0.2571, 0.8873, 0.7527], ["Zr", 0.9822, 0.63, 0.8578], ["Nb", 0.4171, 0.9163, 0.8716], ["O", 0.4104, 0.5509, 0.7774], ["N", 0.0009, 0.5072, 0.959], ["Zr", 0.8596, 0.7618, 0.7606], ["N", 0.6661, 0.7288, 0.8847], ["Zr", 0.4944, 0.6739, 0.9228], ["O", 0.4222, 0.6534, 0.7216], ["Zr", 0.8433, 0.5395, 0.9322], ["O", 0.6324, 0.1822, 0.7317], ["Zr", 0.4892, 0.8283, 0.6885], ["O", 0.7004, 0.6617, 0.7267], ["O", 0.7931, 0.557, 0.7771], ["Nb", 0.847, 0.0118, 0.6956], ["O", 0.5472, 0.5906, 0.831], ["O", 0.8352, 0.1745, 0.9649], ["O", 0.7022, 0.7866, 0.7892], ["Zr", 0.1885, 0.6932, 0.9279], ["Zr", 0.5783, 0.4959, 0.8691], ["Nb", 0.9673, 0.5312, 0.7646], ["N", 0.8156, 0.4814, 0.7228], ["O", 0.4213, 0.4543, 0.9042], ["Zr", 0.3293, 0.4249, 0.8156], ["N", 0.3495, 0.8817, 0.7156], ["N", 0.0168, 0.9328, 0.7865], ["O", 0.2095, 0.77, 0.8548], ["Zr", 0.547, 0.7768, 0.7593], ["O", 0.3332, 0.6747, 0.9606], ["O", 0.0685, 0.5077, 0.7252], ["Zr", 0.8597, 0.34, 0.6931], ["O", 0.9776, 0.0098, 0.665], ["O", 0.2771, 0.8942, 0.9079], ["N", 0.6742, 0.3362, 0.67], ["Zr", 0.3314, 0.3394, 0.6894], ["O", 0.8294, 0.6636, 0.9638], ["Zr", 0.2298, 0.2429, 0.8786], ["O", 0.0992, 0.2481, 0.8413], ["N", 0.3274, 0.1583, 0.9627], ["O", 0.9462, 0.1387, 0.7817], ["O", 0.1218, 0.4983, 0.781], ["Nb", 0.8849, 0.8429, 0.884], ["O", 0.7453, 0.4725, 0.8484], ["O", 0.5196, 0.0214, 0.9631], ["O", 0.819, 0.1731, 0.9102], ["Nb", 0.6599, 0.0119, 0.9375], ["O", 0.162, 0.0486, 0.8463], ["Nb", 0.6997, 0.5252, 0.6957], ["O", 0.0225, 0.6127, 0.813], ["O", 0.1446, 0.8267, 0.6635], ["O", 0.1685, 0.8326, 0.9625], ["N", 0.6534, 0.8457, 0.9567], ["O", 0.1513, 0.3297, 0.9628], ["Zr", 0.1733, 0.0012, 0.9336], ["O", 0.63, 0.9892, 0.7782], ["O", 0.681, 0.8582, 0.6649], ["N", 0.3125, 0.673, 0.6658], ["Zr", 0.6859, 0.2863, 0.8271], ["O", 0.8342, 0.1617, 0.664], ["N", 0.8403, 0.9836, 0.8457], ["Zr", 0.2484, 0.5032, 0.7445], ["O", 0.2924, 0.9276, 0.7983], ["O", 0.6579, 0.4313, 0.9072], ["Nb", 0.0153, 0.0499, 0.8177], ["N", 0.5125, 0.0116, 0.6656], ["O", 0.0307, 0.0386, 0.899], ["Nb", 0.6437, 0.7991, 0.8351], ["O", 0.9133, 0.7705, 0.8468], ["N", 0.3335, 0.1698, 0.6688], ["O", 0.5121, 0.5049, 0.666], ["N", 0.9542, 0.7406, 0.9063], ["O", 0.3289, 0.1711, 0.9062], ["N", 0.5518, 0.9186, 0.9028], ["Zr", 0.34, 0.1141, 0.8194], ["N", 0.8019, 0.3162, 0.7806], ["O", 0.4962, 0.5119, 0.9612], ["N", 0.3995, 0.3239, 0.8476]]}, "structure_after_r2scan": {"lattice_angstrom": [[9.228, 5.328, 0.0], [-9.228, 5.328, 0.0], [0.0, 0.0, 43.739]], "sites_fractional": [["Si", 0.9992, 0.4975, 0.6262], ["Si", 0.1628, 0.8309, 0.6265], ["Si", 0.9981, 0.0005, 0.6266], ["Si", 0.1674, 0.3324, 0.6263], ["Si", 0.327, 0.6642, 0.627], ["Si", 0.3323, 0.1626, 0.6287], ["Si", 0.5023, 0.5002, 0.6265], ["Si", 0.6697, 0.8358, 0.626], ["Si", 0.5008, 0.0002, 0.6276], ["Si", 0.6689, 0.3321, 0.6268], ["Si", 0.8327, 0.6654, 0.6266], ["Si", 0.8331, 0.1643, 0.6259], ["C", 0.1638, 0.6655, 0.6115], ["C", 0.3323, 0.9979, 0.6131], ["C", 0.167, 0.1648, 0.6128], ["C", 0.3347, 0.5003, 0.6127], ["C", 0.4996, 0.8318, 0.613], ["C", 0.5, 0.3315, 0.6132], ["C", 0.6671, 0.6673, 0.6126], ["C", 0.8334, 0.9999, 0.6114], ["C", 0.6672, 0.166, 0.6123], ["C", 0.8331, 0.4996, 0.6121], ["C", 0.9977, 0.8334, 0.6128], ["C", 0.0002, 0.3312, 0.6121], ["Si", 0.1661, 0.6664, 0.5689], ["Si", 0.3331, 0.9998, 0.5696], ["Si", 0.1669, 0.166, 0.5694], ["Si", 0.3338, 0.5002, 0.5693], ["Si", 0.4997, 0.8329, 0.5694], ["Si", 0.4998, 0.3325, 0.5695], ["Si", 0.6665, 0.6667, 0.5691], ["Si", 0.8334, 0.0001, 0.5686], ["Si", 0.6666, 0.1665, 0.5691], ["Si", 0.8333, 0.4999, 0.5691], ["Si", 0.9994, 0.8333, 0.5692], ["Si", 0.0, 0.3329, 0.569], ["C", 0.1667, 0.5, 0.5547], ["C", 0.3333, 0.8333, 0.5547], ["C", 0.1667, 1.0, 0.5547], ["C", 0.3333, 0.3333, 0.5547], ["C", 0.5, 0.6667, 0.5547], ["C", 0.5, 0.1667, 0.5547], ["C", 0.6667, 0.5, 0.5547], ["C", 0.8333, 0.8333, 0.5547], ["C", 0.6667, 1.0, 0.5547], ["C", 0.8333, 0.3333, 0.5547], ["C", 0.0, 0.6667, 0.5547], ["C", 0.0, 0.1667, 0.5547], ["Si", 0.1667, 0.5, 0.5114], ["Si", 0.3333, 0.8333, 0.5114], ["Si", 0.1667, 1.0, 0.5114], ["Si", 0.3333, 0.3333, 0.5114], ["Si", 0.5, 0.6667, 0.5114], ["Si", 0.5, 0.1667, 0.5114], ["Si", 0.6667, 0.5, 0.5114], ["Si", 0.8333, 0.8333, 0.5114], ["Si", 0.6667, 1.0, 0.5114], ["Si", 0.8333, 0.3333, 0.5114], ["Si", 0.0, 0.6667, 0.5114], ["Si", 0.0, 0.1667, 0.5114], ["C", 0.1667, 0.6667, 0.497], ["C", 0.3333, 0.0, 0.497], ["C", 0.1667, 0.1667, 0.497], ["C", 0.3333, 0.5, 0.497], ["C", 0.5, 0.8333, 0.497], ["C", 0.5, 0.3333, 0.497], ["C", 0.6667, 0.6667, 0.497], ["C", 0.8333, 0.0, 0.497], ["C", 0.6667, 0.1667, 0.497], ["C", 0.8333, 0.5, 0.497], ["C", 0.0, 0.8333, 0.497], ["C", 0.0, 0.3333, 0.497], ["Si", 0.1667, 0.6667, 0.4538], ["Si", 0.3333, 0.0, 0.4538], ["Si", 0.1667, 0.1667, 0.4538], ["Si", 0.3333, 0.5, 0.4538], ["Si", 0.5, 0.8333, 0.4538], ["Si", 0.5, 0.3333, 0.4538], ["Si", 0.6667, 0.6667, 0.4538], ["Si", 0.8333, 0.0, 0.4538], ["Si", 0.6667, 0.1667, 0.4538], ["Si", 0.8333, 0.5, 0.4538], ["Si", 0.0, 0.8333, 0.4538], ["Si", 0.0, 0.3333, 0.4538], ["C", 1.0, 0.5, 0.4396], ["C", 0.1667, 0.8333, 0.4396], ["C", 0.0, 0.0, 0.4396], ["C", 0.1667, 0.3333, 0.4396], ["C", 0.3333, 0.6667, 0.4396], ["C", 0.3333, 0.1667, 0.4396], ["C", 0.5, 0.5, 0.4396], ["C", 0.6667, 0.8333, 0.4396], ["C", 0.5, 1.0, 0.4396], ["C", 0.6667, 0.3333, 0.4396], ["C", 0.8333, 0.6667, 0.4396], ["C", 0.8333, 0.1667, 0.4396], ["Si", 1.0, 0.5, 0.3963], ["Si", 0.1667, 0.8333, 0.3963], ["Si", 0.0, 0.0, 0.3963], ["Si", 0.1667, 0.3333, 0.3963], ["Si", 0.3333, 0.6667, 0.3963], ["Si", 0.3333, 0.1667, 0.3963], ["Si", 0.5, 0.5, 0.3963], ["Si", 0.6667, 0.8333, 0.3963], ["Si", 0.5, 1.0, 0.3963], ["Si", 0.6667, 0.3333, 0.3963], ["Si", 0.8333, 0.6667, 0.3963], ["Si", 0.8333, 0.1667, 0.3963], ["C", 0.1667, 0.6667, 0.3819], ["C", 0.3333, 0.0, 0.3819], ["C", 0.1667, 0.1667, 0.3819], ["C", 0.3333, 0.5, 0.3819], ["C", 0.5, 0.8333, 0.3819], ["C", 0.5, 0.3333, 0.3819], ["C", 0.6667, 0.6667, 0.3819], ["C", 0.8333, 0.0, 0.3819], ["C", 0.6667, 0.1667, 0.3819], ["C", 0.8333, 0.5, 0.3819], ["C", 0.0, 0.8333, 0.3819], ["C", 0.0, 0.3333, 0.3819], ["H", 0.1667, 0.6667, 0.3574], ["H", 0.3333, 0.0, 0.3574], ["H", 0.1667, 0.1667, 0.3574], ["H", 0.3333, 0.5, 0.3574], ["H", 0.5, 0.8333, 0.3574], ["H", 0.5, 0.3333, 0.3574], ["H", 0.6667, 0.6667, 0.3574], ["H", 0.8333, 0.0, 0.3574], ["H", 0.6667, 0.1667, 0.3574], ["H", 0.8333, 0.5, 0.3574], ["H", 0.0, 0.8333, 0.3574], ["H", 0.0, 0.3333, 0.3574], ["Si", 0.0, 0.5001, 0.999], ["Si", 0.1668, 0.8317, 0.0006], ["Si", 0.0038, 0.9991, 0.9989], ["Si", 0.1647, 0.3317, 0.9998], ["Si", 0.3335, 0.6682, 0.9989], ["Si", 0.331, 0.1646, 0.0011], ["Si", 0.4992, 0.5031, 0.9995], ["Si", 0.6664, 0.8341, 0.9979], ["Si", 0.5017, 0.0028, 0.0005], ["Si", 0.6664, 0.3362, 0.0004], ["Si", 0.8335, 0.6669, 0.0001], ["Si", 0.8347, 0.1686, 0.0018], ["C", 0.1672, 0.6658, 0.0139], ["C", 0.3338, 0.9985, 0.0147], ["C", 0.1655, 0.1669, 0.0147], ["C", 0.3325, 0.5009, 0.0133], ["C", 0.5005, 0.8341, 0.0135], ["C", 0.4993, 0.3357, 0.0141], ["C", 0.6664, 0.6684, 0.0133], ["C", 0.8344, 0.9991, 0.0131], ["C", 0.6672, 0.1693, 0.0146], ["C", 0.8341, 0.5006, 0.0144], ["C", 0.0004, 0.8324, 0.0144], ["C", 0.0006, 0.3349, 0.0147], ["Si", 0.1666, 0.6662, 0.0573], ["Si", 0.3334, 0.9993, 0.0577], ["Si", 0.166, 0.1666, 0.0575], ["Si", 0.3331, 0.5, 0.0571], ["Si", 0.5, 0.8332, 0.0571], ["Si", 0.4998, 0.3341, 0.0574], ["Si", 0.6664, 0.6672, 0.0571], ["Si", 0.8335, 0.9992, 0.057], ["Si", 0.6666, 0.1674, 0.0577], ["Si", 0.8337, 0.4999, 0.0575], ["Si", 0.0001, 0.8331, 0.0574], ["Si", 0.0002, 0.3339, 0.0577], ["C", 0.1667, 0.5, 0.0718], ["C", 0.3333, 0.8333, 0.0718], ["C", 0.1667, 1.0, 0.0718], ["C", 0.3333, 0.3333, 0.0718], ["C", 0.5, 0.6667, 0.0718], ["C", 0.5, 0.1667, 0.0718], ["C", 0.6667, 0.5, 0.0718], ["C", 0.8333, 0.8333, 0.0718], ["C", 0.6667, 1.0, 0.0718], ["C", 0.8333, 0.3333, 0.0718], ["C", 0.0, 0.6667, 0.0718], ["C", 0.0, 0.1667, 0.0718], ["Si", 0.1667, 0.5, 0.1151], ["Si", 0.3333, 0.8333, 0.1151], ["Si", 0.1667, 1.0, 0.1151], ["Si", 0.3333, 0.3333, 0.1151], ["Si", 0.5, 0.6667, 0.1151], ["Si", 0.5, 0.1667, 0.1151], ["Si", 0.6667, 0.5, 0.1151], ["Si", 0.8333, 0.8333, 0.1151], ["Si", 0.6667, 1.0, 0.1151], ["Si", 0.8333, 0.3333, 0.1151], ["Si", 0.0, 0.6667, 0.1151], ["Si", 0.0, 0.1667, 0.1151], ["C", 0.1667, 0.6667, 0.1295], ["C", 0.3333, 0.0, 0.1295], ["C", 0.1667, 0.1667, 0.1295], ["C", 0.3333, 0.5, 0.1295], ["C", 0.5, 0.8333, 0.1295], ["C", 0.5, 0.3333, 0.1295], ["C", 0.6667, 0.6667, 0.1295], ["C", 0.8333, 0.0, 0.1295], ["C", 0.6667, 0.1667, 0.1295], ["C", 0.8333, 0.5, 0.1295], ["C", 0.0, 0.8333, 0.1295], ["C", 0.0, 0.3333, 0.1295], ["Si", 0.1667, 0.6667, 0.1727], ["Si", 0.3333, 0.0, 0.1727], ["Si", 0.1667, 0.1667, 0.1727], ["Si", 0.3333, 0.5, 0.1727], ["Si", 0.5, 0.8333, 0.1727], ["Si", 0.5, 0.3333, 0.1727], ["Si", 0.6667, 0.6667, 0.1727], ["Si", 0.8333, 0.0, 0.1727], ["Si", 0.6667, 0.1667, 0.1727], ["Si", 0.8333, 0.5, 0.1727], ["Si", 0.0, 0.8333, 0.1727], ["Si", 0.0, 0.3333, 0.1727], ["C", 1.0, 0.5, 0.187], ["C", 0.1667, 0.8333, 0.187], ["C", 0.0, 0.0, 0.187], ["C", 0.1667, 0.3333, 0.187], ["C", 0.3333, 0.6667, 0.187], ["C", 0.3333, 0.1667, 0.187], ["C", 0.5, 0.5, 0.187], ["C", 0.6667, 0.8333, 0.187], ["C", 0.5, 1.0, 0.187], ["C", 0.6667, 0.3333, 0.187], ["C", 0.8333, 0.6667, 0.187], ["C", 0.8333, 0.1667, 0.187], ["Si", 1.0, 0.5, 0.2303], ["Si", 0.1667, 0.8333, 0.2303], ["Si", 0.0, 0.0, 0.2303], ["Si", 0.1667, 0.3333, 0.2303], ["Si", 0.3333, 0.6667, 0.2303], ["Si", 0.3333, 0.1667, 0.2303], ["Si", 0.5, 0.5, 0.2303], ["Si", 0.6667, 0.8333, 0.2303], ["Si", 0.5, 1.0, 0.2303], ["Si", 0.6667, 0.3333, 0.2303], ["Si", 0.8333, 0.6667, 0.2303], ["Si", 0.8333, 0.1667, 0.2303], ["C", 0.1667, 0.6667, 0.2447], ["C", 0.3333, 0.0, 0.2447], ["C", 0.1667, 0.1667, 0.2447], ["C", 0.3333, 0.5, 0.2447], ["C", 0.5, 0.8333, 0.2447], ["C", 0.5, 0.3333, 0.2447], ["C", 0.6667, 0.6667, 0.2447], ["C", 0.8333, 0.0, 0.2447], ["C", 0.6667, 0.1667, 0.2447], ["C", 0.8333, 0.5, 0.2447], ["C", 0.0, 0.8333, 0.2447], ["C", 0.0, 0.3333, 0.2447], ["H", 0.1667, 0.6667, 0.2691], ["H", 0.3333, 0.0, 0.2691], ["H", 0.1667, 0.1667, 0.2691], ["H", 0.3333, 0.5, 0.2691], ["H", 0.5, 0.8333, 0.2691], ["H", 0.5, 0.3333, 0.2691], ["H", 0.6667, 0.6667, 0.2691], ["H", 0.8333, 0.0, 0.2691], ["H", 0.6667, 0.1667, 0.2691], ["H", 0.8333, 0.5, 0.2691], ["H", 0.0, 0.8333, 0.2691], ["H", 0.0, 0.3333, 0.2691], ["O", 0.2657, 0.5184, 0.8363], ["O", 0.2315, 0.191, 0.7931], ["Zr", 0.1445, 0.6688, 0.6904], ["O", 0.3144, 0.6364, 0.9039], ["Zr", 0.6405, 0.3391, 0.7537], ["N", 0.4943, 0.0769, 0.8506], ["O", 0.6629, 0.3486, 0.9625], ["O", 0.6692, 0.9063, 0.7217], ["N", 0.0612, 0.7099, 0.7481], ["O", 0.8476, 0.2531, 0.8416], ["O", 0.9964, 0.4965, 0.9012], ["Zr", 0.1141, 0.1017, 0.75], ["O", 0.347, 0.734, 0.769], ["N", 0.4893, 0.8065, 0.8388], ["Zr", 0.4755, 0.3243, 0.9371], ["O", 0.5168, 0.3455, 0.7174], ["N", 0.9983, 0.4898, 0.6653], ["Zr", 0.0013, 0.3205, 0.934], ["O", 0.818, 0.6528, 0.6644], ["Zr", 0.2614, 0.6745, 0.8138], ["O", 0.0216, 0.9931, 0.962], ["N", 0.2254, 0.2994, 0.7302], ["Nb", 0.7841, 0.119, 0.7581], ["O", 0.2794, 0.0493, 0.7409], ["O", 0.9445, 0.9305, 0.7254], ["O", 0.5312, 0.24, 0.7939], ["Zr", 0.4416, 0.091, 0.6987], ["O", 0.1009, 0.2954, 0.8966], ["N", 0.903, 0.1667, 0.7197], ["Zr", 0.9198, 0.1623, 0.8684], ["O", 0.1813, 0.3351, 0.6635], ["Nb", 0.2565, 0.8612, 0.7539], ["Zr", 0.9869, 0.6065, 0.8586], ["Nb", 0.4164, 0.8955, 0.8723], ["O", 0.4164, 0.5318, 0.7771], ["N", 0.0009, 0.5002, 0.9588], ["Zr", 0.867, 0.7382, 0.7615], ["N", 0.677, 0.7121, 0.884], ["Zr", 0.4915, 0.6629, 0.9234], ["O", 0.4244, 0.6357, 0.7204], ["Zr", 0.8417, 0.5265, 0.9333], ["O", 0.629, 0.1667, 0.73], ["Zr", 0.4888, 0.8162, 0.6885], ["O", 0.688, 0.669, 0.7374], ["O", 0.7997, 0.5354, 0.7789], ["Nb", 0.8508, 0.9971, 0.6955], ["O", 0.5485, 0.5715, 0.8314], ["O", 0.8343, 0.1716, 0.964], ["O", 0.7144, 0.7749, 0.7933], ["Zr", 0.1862, 0.6833, 0.9285], ["Zr", 0.5821, 0.4778, 0.8694], ["Nb", 0.9712, 0.5042, 0.7684], ["N", 0.8107, 0.4726, 0.7214], ["O", 0.4263, 0.4446, 0.9033], ["Zr", 0.3316, 0.4034, 0.8148], ["N", 0.3449, 0.8599, 0.7156], ["N", 0.0314, 0.9183, 0.7854], ["O", 0.2123, 0.7467, 0.8553], ["Zr", 0.5651, 0.7477, 0.7585], ["O", 0.3336, 0.6718, 0.9608], ["O", 0.0628, 0.4793, 0.7257], ["Zr", 0.871, 0.3315, 0.6942], ["O", 0.9809, 0.005, 0.6642], ["O", 0.281, 0.8829, 0.9078], ["N", 0.6849, 0.3394, 0.667], ["Zr", 0.3332, 0.3341, 0.6891], ["O", 0.8294, 0.6584, 0.9629], ["Zr", 0.2326, 0.2221, 0.8777], ["O", 0.1014, 0.2269, 0.8398], ["N", 0.3272, 0.1557, 0.9626], ["O", 0.9465, 0.1136, 0.7799], ["O", 0.1302, 0.4756, 0.7822], ["Nb", 0.8944, 0.8216, 0.8831], ["O", 0.7496, 0.4467, 0.8497], ["O", 0.5218, 0.0157, 0.9626], ["O", 0.8213, 0.152, 0.909], ["Nb", 0.6606, 0.0, 0.9377], ["O", 0.1636, 0.0294, 0.8451], ["Nb", 0.6945, 0.4916, 0.6905], ["O", 0.0293, 0.5905, 0.8128], ["O", 0.145, 0.8176, 0.6638], ["O", 0.1706, 0.8278, 0.9626], ["N", 0.6545, 0.8383, 0.9573], ["O", 0.1503, 0.3282, 0.9624], ["Zr", 0.1772, 0.9944, 0.9343], ["O", 0.6342, 0.9628, 0.7774], ["O", 0.6803, 0.8508, 0.6643], ["N", 0.3106, 0.6663, 0.666], ["Zr", 0.6785, 0.2599, 0.8282], ["O", 0.8333, 0.1577, 0.6639], ["N", 0.8491, 0.9596, 0.8464], ["Zr", 0.2524, 0.4906, 0.7443], ["O", 0.2969, 0.9042, 0.7986], ["O", 0.6586, 0.4139, 0.9073], ["Nb", 0.0152, 0.0292, 0.8159], ["N", 0.5062, 0.0026, 0.6667], ["O", 0.0387, 0.0175, 0.8983], ["Nb", 0.6476, 0.7791, 0.8363], ["O", 0.9188, 0.7445, 0.8463], ["N", 0.3361, 0.1641, 0.6686], ["O", 0.5128, 0.4976, 0.6651], ["N", 0.9688, 0.7209, 0.9055], ["O", 0.3357, 0.1606, 0.9063], ["N", 0.5509, 0.8953, 0.9034], ["Zr", 0.3394, 0.0921, 0.8184], ["N", 0.8106, 0.2986, 0.7766], ["O", 0.4955, 0.5068, 0.9609], ["N", 0.4046, 0.3032, 0.8466]]}, "definitions": "The barrier for holes is the channel's valence edge less the insulator's, and that for electrons is the insulator's conduction edge less the channel's. By our own rule, the glass's valence edge passes over one filled level for every 20 anions, which in oxides usually puts it 0.2 to 0.7 eV under the highest, and with nitrogen can put it further. Its conduction edge passes over up to as many empty levels that are spread over fewer than ten atoms.", "run_times": ["r²SCAN and HSE06 on the channel's crystal (8 atoms): 8 s on 16 vCPUs (Intel Xeon).", "melt, quench and vibrations of the glass with PET-MAD, 6 runs (106 atoms): 2,060 to 2,138 s each on 4 vCPUs (AMD EPYC).", "r²SCAN relaxation of the glass in the DFT code, 6 runs (106 atoms): 208 to 1,317 s each on 16 vCPUs (AMD EPYC, Intel Xeon).", "levels of the glass in the DFT code, once with HSE06 and twice with dielectric-dependent PBE0, 6 runs (106 atoms): 224 to 548 s each on 16 vCPUs (AMD EPYC, Intel Xeon).", "melt and quench of the insulator on the channel with PET-MAD, 10 runs (276 atoms): 1,220 to 1,739 s each on 16 vCPUs (AMD EPYC).", "r²SCAN relaxation of the stack in the DFT code, 10 runs (372 atoms): 211 to 527 s each on 16 vCPUs (AMD EPYC, Intel Xeon)."]}